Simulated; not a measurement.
{"formula": "CaScPd2", "space_group": "P4/mmm", "property": "relaxed structure and formation energy", "method": {"name": "r²SCAN", "program": "dft", "known_error": "On alloys and other crystals with few anions or none in our tests, it missed measured formation enthalpies by 0.05 eV per atom and volumes by 1.5% on average. Its competing phases and elements may have used one too. Put on one zero, their energies agreed within 0.13 meV per atom in nine of ten, but about one magnetic run in fifty ended in another state."}, "notes": ["A learned potential took the relaxation's first steps, and DFT finished it. No distortion of lower symmetry was looked for, except any that an order of spins or orbitals brings, so the crystal may be unstable against one.", "The hull is built from a list of measured and predicted phases of these elements, in the same method. Most of those were relaxed by a learned potential and then loosely by DFT, which in a few left the potential's cell as it was.", "In our tests the cohesive energies of 22 transition metals missed by 0.4 eV per atom on average, and a compound carries its elements' errors in proportion.", "The states at the Fermi level are averaged over about 0.1 eV.", "The formation energy is relative to fcc Ca, hcp Sc (ferromagnetic in r²SCAN, unlike the real metal; the moments lower that metal by about 40 meV per Sc atom) and fcc Pd (ferromagnetic in r²SCAN, unlike the real metal; the moments lower that metal by about 10 meV per Pd atom)."], "values": {"formation_energy_eV_per_atom": -0.81, "energy_above_hull_meV_per_atom": 0, "cohesive_energy_eV_per_atom": 4.39, "band_gap_eV": 0.0, "states_at_fermi_level_per_eV_per_atom": 0.53, "unenhanced_sommerfeld_coefficient_mJ_per_K2_per_mol_of_atoms": 1.24, "density_g_per_cm3": 6.27, "volume_Å3_per_atom": 19.73, "magnetic_order": "none", "dimensions_of_bonding": 3, "is_polar": false, "nearest_neighbours_Å": {"Sc–Pd": 2.81, "Ca–Pd": 3.11}, "neighbours": {"Ca": "8 Pd at 3.11 Å, 4 Ca at 3.36 Å and 2 Sc at 3.50 Å", "Sc": "8 Pd at 2.81 Å, 4 Sc at 3.36 Å and 2 Ca at 3.50 Å", "Pd": "4 Sc at 2.81 Å, 5 Pd (1 at 2.99 and 4 at 3.36 Å) and 4 Ca at 3.11 Å"}, "lowest_mixture_of_other_formulas": [{"formula": "CaSc2Pd3", "space_group": "P4/mmm", "share_of_atoms": 0.75, "formation_energy_eV_per_atom": -0.846, "structure_is_from": "OQMD"}, {"formula": "CaPd", "space_group": "Cmcm", "share_of_atoms": 0.25, "formation_energy_eV_per_atom": -0.67, "structure_is_by_analogy": true}], "energy_above_that_mixture_meV_per_atom": -7}, "structure": {"cell": {"a": 3.358, "c": 7.001}, "sites": [["Ca", "1a", 0, 0, 0], ["Sc", "1b", 0, 0, 0.5], ["Pd", "2h", 0.5, 0.5, 0.2863]], "relaxed_in": "r²SCAN", "before_relaxation": {"source": "a calculated one from the Alexandria database", "space_group": "P4/mmm", "cell": {"a": 3.378, "c": 7.015}, "sites": [["Ca", "1a", 0, 0, 0], ["Sc", "1b", 0, 0, 0.5], ["Pd", "2h", 0.5, 0.5, 0.2846]]}}, "notes_on_the_results": {"notes": ["Learned potentials relaxed some other structures of this formula and put them higher, and DFT didn't calculate them. The nearest is in space group Fm-3m, and is estimated to lie about 85 meV per atom higher.", "The relaxed crystal is itself among the listed phases, one from Alexandria.", "No lower state came from starting with parallel or opposed spins."]}, "run_times": {"relaxation_and_ground_state": ["The learned potential PET-MAD, first guess at the structure, which DFT may not use (4 atoms): 11 s on 4 vCPUs (AMD EPYC).", "r²SCAN single point, 11 runs: from 6 s (4 atoms, 512 k-points, light settings) to 16 s (8 atoms, 192 k-points, spin-polarised, light settings) on 4 vCPUs (AMD EPYC), summing to 1.8 min.", "r²SCAN relaxation (4 atoms, 486 k-points, 5 steps): 9 s on 4 vCPUs (AMD EPYC).", "r²SCAN relaxation (4 atoms, 2,700 k-points, 4 steps): 11 s on 16 vCPUs (AMD EPYC).", "r²SCAN single point with band energies (4 atoms, 576 k-points, bands at 256 k-points): 15 s on 4 vCPUs (AMD EPYC).", "Together these used 12 vCPU-minutes."]}}